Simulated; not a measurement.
{"formula": "BaLa2In2S7", "space_group": "Pbam", "property": "dielectric response", "method": {"name": "r²SCAN perturbation theory, at 0 K", "program": "dft", "known_error": "In our tests against measurements, in r²SCAN, electronic permittivities of main-group and closed-shell compounds were typically 4% too high (65 crystals), and static ones from 20 to 40 were 16% off (20, mostly measured at room temperature)."}, "notes": ["The indices and the reflectance, at normal incidence, hold well below the gap and above the vibrations, and the polarisability is by Clausius and Mossotti's relation. A single permittivity is a mean over directions, and the single index and the reflectance follow from the mean electronic permittivity. The principal indices are listed lowest first, and the birefringence is their spread.", "Tensors have x along a and y in the plane of a and b, and a Born tensor is that of the atom at its site's listed position, with a row for each direction of the field. An element's sites are numbered in the structure's order.", "The listed frequencies are harmonic, at Γ and transverse, with each degenerate set given once. Stability away from Γ wasn't calculated.", "The remaining notes are on the crystal's structure and ground state.", "The gap in r²SCAN is typically 20 to 30% too narrow, by our tests."], "caution": "Some of these results are doubtful; see the notes after them.", "values": {"static_permittivity": 23.9, "electronic_permittivity": 6.36, "ionic_permittivity": 17.5, "refractive_index": 2.52, "principal_refractive_indices": [2.506, 2.526, 2.534], "birefringence": 0.029, "reflectance_below_the_gap": 0.187, "electronic_polarisability_Å3_per_formula_unit": 45.7, "static_permittivity_tensor": [[29.2, 0, 0], [0, 26.0, 0], [0, 0, 16.5]], "electronic_permittivity_tensor": [[6.28, 0, 0], [0, 6.38, 0], [0, 0, 6.42]], "born_charges_e": [{"site": "Ba", "mean": 3.12, "tensor": [[3.33, 0.06, 0], [0.14, 3.18, 0], [0, 0, 2.84]]}, {"site": "La", "mean": 4.04, "tensor": [[3.52, -0.44, 0], [0.09, 3.89, 0], [0, 0, 4.73]]}, {"site": "In", "mean": 3.11, "tensor": [[3.32, 0.61, 0], [0.7, 3.1, 0], [0, 0, 2.91]]}, {"site": "S1", "mean": -2.84, "tensor": [[-3.03, 0.01, 0], [0.12, -2.72, 0], [0, 0, -2.76]]}, {"site": "S2", "mean": -2.24, "tensor": [[-2.35, -0.41, 0], [-0.44, -1.79, 0], [0, 0, -2.58]]}, {"site": "S3", "mean": -2.65, "tensor": [[-2.15, 0.27, 0], [0.21, -3.02, 0], [0, 0, -2.79]]}, {"site": "S4", "mean": -2.41, "tensor": [[-2.49, 0.28, 0], [0.44, -2.41, 0], [0, 0, -2.31]]}], "infrared_active_frequencies_cm-1": [33, 45, 55, 55, 63, 66, 78, 82, 86, 89, 93, 107, 131, 139, 143, 161, 177, 180, 184, 198, 206, 220, 238, 242, 267, 273, 274, 292, 293, 313, 314, 332], "permittivity_that_each_adds": [0.01, 0.02, 0.9, 2.9, 0.21, 3.15, 0.34, 0.04, 0.05, 2.41, 0.07, 0.01, 0.74, 0.0, 0.41, 1.37, 1.07, 0.69, 1.55, 0.05, 0.64, 0.1, 0.21, 0.18, 0.11, 0.05, 0.0, 0.0, 0.0, 0.21, 0.06, 0.01], "other_optical_frequencies_cm-1": [54, 57, 57, 57, 61, 62, 72, 77, 79, 81, 85, 92, 99, 112, 120, 139, 154, 156, 163, 170, 171, 187, 188, 190, 191, 243, 251, 254, 270, 274, 288, 291, 311, 314, 314, 314, 330], "highest_polar_longitudinal_frequency_cm-1": 341}, "structure": {"cell": {"a": 11.678, "b": 12.505, "c": 4.09}, "sites": [["Ba", "2a", 0, 0, 0], ["La", "4g", 0.1195, 0.3551, 0], ["In", "4h", 0.2087, 0.6212, 0.5], ["S", "2d", 0, 0.5, 0.5], ["S", "4g", 0.1402, 0.7141, 0], ["S", "4h", 0.0861, 0.1944, 0.5], ["S", "4h", 0.2136, 0.9373, 0.5]], "relaxed_in": "r²SCAN", "starting_structure": "a calculated one from the Open Quantum Materials Database"}, "ground_state": {"method": "r²SCAN", "program": "dft", "energy_above_hull_meV_per_atom": 0, "magnetic_order": "none"}, "notes_on_the_results": {"notes": ["The k-mesh may be coarse for the vibrations. It wasn't refined further, since a small error in their forces would change the static permittivity by under 4%.", "Of the 17.5 that the ions add to the mean permittivity, 3.15 comes from the vibration at 66 cm⁻¹ (kinetic energy 35% La, 32% S and 26% Ba), 2.90 from that at 55 cm⁻¹ (42% La, 27% In and 26% S) and 2.41 from that at 89 cm⁻¹ (48% Ba, 26% S and 20% In). The lowest vibration that adds 0.1 or more is at 55 cm⁻¹ (61% In and 26% Ba), and adds 0.90. The polar vibrations' mean frequency, weighted by what each adds and taken over inverse squares, is 81 cm⁻¹.", "The lowest optical vibration's kinetic energy is 46% Ba, 30% La, 13% S and 11% In, and the highest one's 77% S and 23% In.", "The structure's symmetry forbids piezoelectricity."]}, "run_times": {"this_property": ["r²SCAN DFPT Γ-point phonons, permittivity and Born charges with their ground state (24 atoms, 32 k-points, further k-points of its own for the field's response): 2.8 min on 16 vCPUs (AMD EPYC)."]}}